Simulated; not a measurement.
{"formula": "TiTa3C4", "space_group": "Pm-3m", "property": "plasma frequency and Fermi velocity", "method": {"name": "r²SCAN", "program": "The DFT code and BoltzTraP2 26.3.1", "known_error": "In our tests on 28 metals, its plasma frequencies missed the measured ones by 13% in the median and were mostly too high, most of all in the magnets Fe and FeSn, at 1.7 and 2.6 times the measured."}, "notes": ["BoltzTraP2 interpolated the bands from 110 irreducible k-points. The sums over the Fermi surface are at 300 K, without spin–orbit coupling. The plasma frequency is Drude's, unscreened. All electrons are taken to have one mean free path λ, which isn't calculated. Correlations that make electrons heavier are left out."], "structure": {"cell": {"a": 4.433}, "sites": [["Ti", "1a", 0, 0, 0], ["Ta", "3c", 0, 0.5, 0.5], ["C", "1b", 0.5, 0.5, 0.5], ["C", "3d", 0.5, 0, 0]], "relaxed_in": "r²SCAN", "starting_structure": "a calculated one from the Alexandria database"}, "values": {"plasma_frequency_eV": 7.21, "rms_fermi_velocity_1e5_m_per_s": 8.68, "resistivity_times_mean_free_path_1e-16_ohm_m2": 8.3}, "ground_state": {"method": "r²SCAN", "program": "dft", "energy_above_hull_meV_per_atom": 1, "magnetic_order": "none"}, "run_times": {"this_property": ["r²SCAN single point with band energies, 2 runs (8 atoms, 500 k-points): 5 s (bands at 44 k-points) and 7 s (bands at 110 k-points) on 4 vCPUs (AMD EPYC).", "r²SCAN single point with band energies (8 atoms, 500 k-points, bands at 320 k-points): 5 s on 16 vCPUs (AMD EPYC).", "BoltzTraP2, band interpolation and Boltzmann transport, 2 runs (8 atoms, 6 bands): 12 s (110 irreducible k-points) and 13 s (44 irreducible k-points) on 4 vCPUs (AMD EPYC).", "Together these used 3.8 vCPU-minutes."]}}